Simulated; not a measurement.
{"formula": "Ag6MgF8", "space_group": "R-3", "property": "electric field gradients and quadrupole couplings", "method": {"name": "r²SCAN", "program": "dft", "known_error": "In our tests on 74 crystals, 83 quadrupole couplings of various elements lay typically 10% from the measured ones, and within 25% four times in five, though small ones can be far off."}, "notes": ["The gradients are for atoms at rest. Vzz is the tensor's principal value of largest size. A coupling is the size of eQVzz/h, for the isotope's tabulated quadrupole moment Q (Stone, IAEA, INDC(NDS)-0833, 2021). A site's number counts its element's sites in the structure's order.", "The remaining notes are on the crystal's structure and ground state.", "r²SCAN puts Cu's and Ag's filled d levels too high, so such a compound's gap is typically 1 to 2 eV too narrow, and can close."], "caution": "Some of these results are doubtful; see the notes after them.", "structure": {"cell": {"a": 7.069, "c": 14.085}, "sites": [["Ag", "18f", 0.0004, 0.4228, 0.9063], ["Mg", "3a", 0, 0, 0], ["F", "6c", 0, 0, 0.3508], ["F", "18f", 0.0296, 0.7875, 0.9191]], "relaxed_in": "r²SCAN", "starting_structure": "a calculated one from the Alexandria database"}, "values": {"sites": {"Ag": {"Vzz_1e21_V_per_m2": -5.86, "asymmetry": 0.92}, "Mg": {"Vzz_1e21_V_per_m2": -0.062, "asymmetry": 0.0, "Vzz_axis": "along c", "isotope": "25Mg", "quadrupole_coupling_size_MHz": 0.3, "highest_NQR_line_MHz": 0.09}, "F1": {"Vzz_1e21_V_per_m2": -0.87, "asymmetry": 0.0}, "F2": {"Vzz_1e21_V_per_m2": 2.98, "asymmetry": 0.69}}}, "ground_state": {"method": "r²SCAN", "program": "dft", "energy_above_hull_meV_per_atom": 24, "magnetic_order": "none"}, "notes_on_the_results": {"notes": ["Where the asymmetry is near 1, Vzz's sign and axis say little."]}, "run_times": {"this_property": ["r²SCAN single point with electric field gradients (15 atoms, 6×6×6 k-mesh): 14 s on 4 vCPUs (AMD EPYC)."]}}